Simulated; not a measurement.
{"formula": "Na4PbF6", "space_group": "Cmcm", "property": "effective masses", "method": {"name": "r²SCAN without spin–orbit coupling or phonons, as the bare bands' conductivity masses, averaged over each edge's carriers at 300 K", "program": "The DFT code and BoltzTraP2 26.3.1"}, "notes": ["A carrier's mass is the harmonic mean over directions.", "The distance to the next band is the least at one k-point, among the states within 0.1 eV of the edge.", "Spin–orbit coupling on its heavy atoms can change the masses markedly.", "Values are capped at 50 mₑ. A heavier mass is only rough, and the interpolation's noise can make it far too light.", "Coordinates of k are in the reciprocal axes of the conventional cell.", "The remaining notes are on the crystal's structure and ground state.", "Without spin–orbit coupling, the gap in r²SCAN of a halide of Tl or Pb is typically about 10% too narrow.", "With spin–orbit coupling a gap in r²SCAN is usually too narrow, so it needn't be nearer the real one than the gap without."], "caution": "Some of these results are doubtful; see the notes after them.", "structure": {"cell": {"a": 3.368, "b": 10.765, "c": 16.347}, "sites": [["Na", "8f", 0, 0.0944, 0.1257], ["Na", "8f", 0, 0.3624, 0.04], ["Pb", "4c", 0, 0.8406, 0.25], ["F", "4a", 0, 0, 0], ["F", "4c", 0, 0.1785, 0.25], ["F", "8f", 0, 0.2691, 0.5874], ["F", "8f", 0, 0.4538, 0.1611]], "relaxed_in": "r²SCAN", "starting_structure": "a calculated one from the Alexandria database"}, "values": {"electron_mass_mₑ": 0.86, "electron_masses_by_direction_mₑ": {"along c": 0.71, "along a": 0.78, "along b": 1.2}, "electron_density_of_states_mass_mₑ": 0.89, "effective_density_of_conduction_states_at_300_K_per_cm3": 2.1e+19, "conduction_bottom_at": "Γ", "distance_to_the_next_conduction_band_eV": 0.23, "hole_mass_mₑ": 19, "hole_masses_by_direction_mₑ": {"along a": 7.9, "along c": "over 50", "along b": "over 50"}, "hole_density_of_states_mass_mₑ": 19, "effective_density_of_valence_states_at_300_K_per_cm3": 2.1e+21, "valence_top_at": "near k = (0.42, 0, 0.08)", "distance_to_the_next_valence_band_eV": 0.0}, "ground_state": {"method": "r²SCAN", "program": "dft", "energy_above_hull_meV_per_atom": 30, "magnetic_order": "none"}, "notes_on_the_results": {"notes": ["Holes, whose edge lies at a point near k = (0.42, 0, 0.08): 7.88 mₑ along a, 51 along c and 81 along b, with a harmonic mean of 18.9. Their density-of-states mass, with all bands and valleys, is 18.9 mₑ. At the edge's own wavevector, the next band lies 0.02 eV lower. Among the states within 0.1 eV of the edge, that vertical distance falls to zero.", "With spin–orbit coupling the conduction bottom is at a point near k = (0, 1, 0.17), so the electrons' masses may differ from these."], "on_the_method": {"known_error": "We have no test on bands as narrow as its holes', whose masses depend strongly on the functional, and whose real carriers often hop as small polarons."}}, "run_times": {"this_property": ["r²SCAN single point with band energies, 6 runs (22 atoms, 40 k-points): from 9 s (bands at 54 k-points) to 35 s (bands at 320 k-points) on 16 vCPUs, summing to 2.0 min.", "r²SCAN single point with band energies (22 atoms, 40 k-points, bands at 1 k-point): 12 s on 4 vCPUs (Intel Xeon).", "BoltzTraP2, band interpolation and Boltzmann transport (22 atoms, 5 bands, 545 irreducible k-points): 13 s on 4 vCPUs (AMD EPYC).", "Together these used 34 vCPU-minutes."]}}